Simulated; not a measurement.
{"material": "rock-salt MgO with 2 Be for Mg in 16 formula units, with its cations in a quasi-random order, stress-free", "wanted": "its permittivity, soft modes and gap, as a capacitor's dielectric", "series": ["rock-salt MgO with n times 1 Be for Mg, with its cations in a quasi-random order, stress-free: the share changes", "rock-salt MgO with 2 M for Mg in 16 formula units, with its cations in a quasi-random order, stress-free: M changes", "rock-salt MO with 2 Be for M in 16 formula units, with its cations in a quasi-random order, stress-free: M changes"], "method": "Plane-wave PAW DFT in VASP 6.6.1 (a patched build, r10), at 0 K and without spin, in a neutral periodic cell, Mg₁₄Be₂O₁₆. It has a cutoff of 600 eV, mostly the GW potentials, a correction for Pulay stress, and 16 k-points, moved a quarter of a step off Γ. Its cations' order is the one in that cell whose pair correlations are nearest to a random alloy's. The learned potential PET-MAD searched for distortions from 198 shaken starts, and PBEsol relaxed its lowest 2 minima and went on from the lowest. As each Be can leave its site in many ways, the stress-free cell at first had three searches, of which a later one replaced the first only if PBEsol put it 3 meV per formula unit lower. Each functional relaxed the atoms and the lattice itself, and went on downhill wherever a vibration at Γ was unstable, alone or with a strain, whose stiffness was taken from the learned potential. So only distortions with this cell's period were tried. PBEsol then relaxed the cell again from the lowest minimum of at least eight more searches, each four times as long as the first and from another seed. None ended in another form of this phase that was clearly lower. Lower forms may remain. Force constants are by central differences: along all 93 directions in PBEsol, and along the soft and polar ones (5 in r²SCAN+rVV10 and 11 in the LDA) in the others, with PBEsol's between the rest. Optical permittivities and Born charges are by perturbation theory, which VASP doesn't have for meta-GGAs. So each permittivity that is labelled r²SCAN+rVV10 has that functional's structure and forces, but PBEsol's optical part and Born charges on that structure. For fields of 1 MV/cm, the atoms are relaxed at fixed strain under the field's forces on their zero-field Born charges, with the symmetry that the field leaves. Gaps are on a finer mesh through Γ. A hybrid's is for the r²SCAN+rVV10 structure, as PBEsol's gap there plus the hybrid's change from it on a coarse mesh. The dielectric-dependent hybrid is PBE0 with its share of exact exchange set to 1 over PBEsol's mean optical permittivity there.", "definitions": "Permittivities are relative and at fixed strain, for one domain with classical ions at 0 K, and have no part from moving walls, hopping defects or carriers. a, b and c are the conventional axes of the ideal rock-salt structure, as this cell deforms them. Where it shears them, values along a, b and c are along the three perpendicular directions that lie nearest to them. A mean is a third of the trace. A numerical range is for every force constant being 0.1 eV/Å² stiffer or softer, and a permittivity is given as over a value where a direction that carries a dipole is too flat to resolve. The permittivity between two fields is the change in electric displacement over the change in field, each applied to the relaxed cell. An axis's soft mode is the lowest transverse vibration that gives at least a tenth of the ions' permittivity along it, or else the one that gives most. Where several give about a tenth, a slight change in the forces can change which that is. A negative frequency is an imaginary one. A polar distortion is one that allows a polarisation which the ions on their ideal sites wouldn't, and may be only a dopant's off-centring. Shifts are from the nearest ideal sites, less the anions' mean shift. Their polarisation has no part from the electrons, and includes that of the atoms that move around a dopant or vacancy, which isn't ferroelectricity. Space groups hold within 0.012 Å, and coordinations are Hoppe's effective ones. A cell's framework is the bonds of the cations on Mg's sites, up to 1.3 times each one's mean length. The cell counts as its phase while it keeps most of the ideal framework's bonds, gains few others, and keeps roughly its shape, so it may be tilted, distorted, or rebuilt around a dopant.", "known_errors": ["Against measurements, where the first method is judged by marks that were set beforehand. In these checks alone, a cell with any polar distortion counts as having a 1/ε of 0, since none of the measured crystals is ferroelectric.", "1/ε of rock-salt oxides at room temperature, in r²SCAN+rVV10, PBEsol and the LDA: 4 values are off by a mean 20%, 32% and 29%, or with signs −18%, −32% and −27% (mark 20%). That passes.", "1/ε between undoped oxides or their axes, in r²SCAN+rVV10, PBEsol and the LDA: 20 changes are off by 23%, 24% and 26% of their mean size (mark 50%); the sign is right in 20, 20 and 20 of 20 (mark 80%). That passes. Scored again afterwards, with each polar cell's own permittivity: 20 changes are off by 24%, 26% and 26% of their mean size; the sign is right in 20, 19 and 20 of 20.", "1/ε with doping or alloying, in rutile, perovskites and MgO, where Al in rutile has only a sign, in r²SCAN+rVV10, PBEsol and the LDA: 7 changes are off by 132%, 122% and 136% of their mean size (mark 50%); the sign is right in 8, 5 and 7 of 10 (mark 80%). That misses. Scored again afterwards, with each polar cell's own permittivity: 7 changes are off by 62%, 72% and 63% of their mean size; the sign is right in 8, 6 and 7 of 10.", "The permittivity in a field has no check against measurements for such oxides.", "Undoped oxides' soft modes at room temperature, in r²SCAN+rVV10, PBEsol and the LDA: 11 values are off by a mean 17%, 27% and 15%, or with signs −14%, −27% and −9% (mark 15%). That misses.", "Undoped oxides' lattice constants at room temperature, in r²SCAN+rVV10, PBEsol and the LDA: 12 values are off by a mean 0.2%, 0.3% and 1.2%, or with signs −0.2%, −0.3% and −1.2% (mark 0.5%). That passes.", "Undoped oxides' optical permittivity, which for the first method is PBEsol's on its structure, in r²SCAN+rVV10, PBEsol and the LDA: 7 values are off by a mean 15%, 16% and 15%, or with signs 15%, 16% and 15% (mark 10%). That misses.", "Undoped oxides' gaps, mostly optical ones, in HSE06, the dielectric-dependent hybrid, r²SCAN+rVV10, PBEsol and the LDA: 18 values are off by a mean 8%, 6%, 29%, 42% and 40%, or with signs −2.6%, 3.0%, −29%, −42% and −40% (mark 10%); 11 changes are off by 38%, 20%, 38%, 48% and 43% of their mean size (mark 50%); the sign is right in 10, 11, 10, 9 and 10 of 11 (mark 80%). That passes.", "Measured films of about Mg₁₃Be₃O₁₆ have a permittivity of 18 (Lee and others), nearly twice MgO's, which this method misses: r²SCAN+rVV10 gives about 9.6, against MgO's 9.5.", "A finer k-mesh moved a soft mode's force constant by up to 0.1 eV/Å² in rutile, anatase and SrTiO₃, which is about 3% of a permittivity of 100, and 30% of one of 1,000. Equivalent axes can differ by as much. Four cases were repeated whole on finer meshes, which moved their gaps by under 1%.", "In the first 63 repeats in Quantum ESPRESSO, with other potentials, PBEsol's 1/ε differed by a median 3%. Soft crystals differed more: KTaO₃'s permittivity was about 330 here and 2,500 there, and BaO's 109 and 75.", "A doped cell is one arrangement, and not an average over them. So the arrangement, and the cell's shape, can decide the sign of a change, and of a trend with the share.", "The learned potential slightly favours polar forms. Of the first 135 cells that were searched again from another seed, two ended lower, by 1 and 4 meV per formula unit. "], "static_permittivity_along_a_b_c": {"r²SCAN+rVV10": [10.2, 9.44, 9.44], "PBEsol": [10.9, 10.1, 10.1], "LDA": [10.4, 9.6, 9.6]}, "mean_static_permittivity": {"r²SCAN+rVV10": 9.7, "PBEsol": 10.3, "LDA": 9.85}, "principal_static_permittivities": {"r²SCAN+rVV10": [9.13, 9.74, 10.2], "PBEsol": [9.72, 10.4, 10.9], "LDA": [9.2, 10.0, 10.4]}, "optical_permittivity_along_a_b_c": {"PBEsol on the r²SCAN+rVV10 structure": [3.2, 3.18, 3.18], "PBEsol": [3.22, 3.2, 3.2], "LDA": [3.16, 3.14, 3.14]}, "along a (the most polarisable axis in PBEsol)": {"static_permittivity's_numerical_range": {"r²SCAN+rVV10": [10.2, 10.3], "PBEsol": [10.8, 11.0], "LDA": [10.3, 10.4]}, "permittivity_between_fields_of_±1_MV_per_cm": {"r²SCAN+rVV10": 10.2, "PBEsol": 10.9, "LDA": 10.4}, "polarisation_gained_in_each_field_uC_per_cm2": {"r²SCAN+rVV10": [0.82, 0.82], "PBEsol": [0.87, 0.88], "LDA": [0.83, 0.83]}, "energy_stored_in_each_field_J_per_cm3": {"r²SCAN+rVV10": [0.41, 0.41], "PBEsol": [0.44, 0.44], "LDA": [0.41, 0.42]}}, "soft_mode_along_a_b_c_per_cm": {"r²SCAN+rVV10": [409, 460, 460], "PBEsol": [388, 440, 440], "LDA": [388, 461, 461]}, "its_share_of_the_ions'_permittivity": {"r²SCAN+rVV10": [0.38, 0.13, 0.13], "PBEsol": [0.34, 0.13, 0.13], "LDA": [0.13, 0.14, 0.14]}, "the_cell's_lowest_and_highest_optical_vibration_per_cm": {"PBEsol": [197, 843]}, "gap_eV": {"r²SCAN+rVV10": 5.5, "PBEsol": 4.46, "LDA": 4.85, "HSE06": 6.44, "dielectric-dependent hybrid": 7.84}, "dielectric-dependent_hybrid's_share_of_exact_exchange": 0.314, "space_group": {"r²SCAN+rVV10": "Cm, with a polar distortion", "PBEsol": "Cm, with a polar distortion", "LDA": "Cm, with a polar distortion"}, "a_b_c_A": {"r²SCAN+rVV10": [4.179, 4.163, 4.163], "PBEsol": [4.199, 4.185, 4.185], "LDA": [4.144, 4.135, 4.135]}, "angles_deg": {"r²SCAN+rVV10": [90.6, 89.9, 90.1], "PBEsol": [90.6, 89.9, 90.1], "LDA": [90.5, 89.9, 90.1]}, "volume_per_formula_unit_A3": {"r²SCAN+rVV10": 18.11, "PBEsol": 18.38, "LDA": 17.71}, "mean_polar_shift_of_Mg_along_a_b_c_A": {"r²SCAN+rVV10": [0.011, -0.026, 0.026], "PBEsol": [0.012, -0.027, 0.027], "LDA": [0.01, -0.025, 0.025]}, "polarisation_of_the_ions'_shifts_by_formal_charges_uC_per_cm2": {"r²SCAN+rVV10": 19.7, "PBEsol": 19.2, "LDA": 18.8}, "what_explains_them_in_r²SCAN+rVV10": {"by_element": {"Be": {"mean_bond_A": 1.627, "shortest_bond_A": 1.595, "coordination": 3.0, "largest_shift_A": 0.78, "mean_PBEsol_born_charge_along_a_b_c_e": [1.98, 1.93, 1.93]}, "Mg": {"mean_bond_A": 2.083, "shortest_bond_A": 1.988, "coordination": 5.9, "largest_shift_A": 0.12, "mean_PBEsol_born_charge_along_a_b_c_e": [1.96, 1.97, 1.97]}, "O": {"largest_shift_A": 0.2, "mean_PBEsol_born_charge_along_a_b_c_e": [-1.97, -1.96, -1.96]}}, "framework's_bonds": {"ideal": 96, "lost": 6, "new": 0}, "valence_edge": {"over_the_mean_potential_at_the_oxygen_cores_eV": 121.52, "elements'_shares": {"O": 0.97}}, "conduction_edge": {"over_the_mean_potential_at_the_oxygen_cores_eV": 127.02, "elements'_shares": {"O": 0.5, "Mg": 0.39, "Be": 0.11}}}, "changes": {"from": "rock-salt MgO, stress-free", "1000 over the mean static permittivity": {"r²SCAN+rVV10": -2.6, "PBEsol": -2.4, "LDA": -4.8, "methods_agree_on_the_sign": "yes"}, "the permittivity between fields of ±1 MV/cm along the most polarisable axis": {"r²SCAN+rVV10": 0.73, "PBEsol": 0.8, "LDA": 1.0, "methods_agree_on_the_sign": "yes"}, "the gap, in eV": {"r²SCAN+rVV10": -0.25, "PBEsol": -0.19, "LDA": -0.19, "HSE06": -0.22, "dielectric-dependent hybrid": -0.27, "methods_agree_on_the_sign": "yes"}}, "r²SCAN+rVV10_structure": {"cell_A": [[4.179, 4.139, 4.144], [4.175, 4.183, -4.183], [-4.184, 4.187, -4.187]], "fractional_positions": {"Be": "0.2500 0.9131 0.7530; 0.2500 0.2360 0.9048", "Mg": "0.0105 0.2545 0.2494; 0.0047 0.0066 0.0034; 0.9932 0.7413 0.7576; 0.9978 0.5021 0.4915; 0.5022 0.2499 0.7437; 0.2500 0.4977 0.2441; 0.2500 0.7478 0.4960; 0.4895 0.0150 0.4889; 0.7444 0.0081 0.2527; 0.7612 0.2507 0.5108; 0.7556 0.5026 0.7583; 0.4953 0.7612 0.2488; 0.5068 0.4845 0.0145; 0.7388 0.7619 0.9996", "O": "0.0232 0.9882 0.5287; 0.0132 0.2558 0.7624; 0.9814 0.5203 0.9993; 0.4868 0.0190 0.9992; 0.2500 0.9929 0.2591; 0.5038 0.5042 0.5054; 0.9962 0.7580 0.2517; 0.2500 0.4752 0.7656; 0.2500 0.2622 0.4909; 0.5186 0.2517 0.2679; 0.7520 0.0035 0.7554; 0.4768 0.7614 0.7555; 0.2500 0.7613 0.9827; 0.7480 0.5055 0.2534; 0.7521 0.2529 0.0039; 0.7479 0.7550 0.5018"}}, "run_times": ["a search with the learned potential PET-MAD, 5 runs (8 to 32 atoms): 26 to 204 s each on 16 vCPUs (AMD EPYC).", "a search with the learned potential PET-MAD, 17 runs (32 atoms): 98 to 192 s each on 32 vCPUs (AMD EPYC, Intel Xeon).", "PBEsol relaxation in VASP, 9 runs (32 atoms): 18 to 134 s each on 32 vCPUs (AMD EPYC, Intel Xeon).", "PBEsol forces on displaced atoms in VASP, 8 runs (32 atoms): 297 to 487 s each on 32 vCPUs (AMD EPYC, Intel Xeon).", "r²SCAN+rVV10 relaxation in VASP, 3 runs (32 atoms): 235 to 678 s each on 32 vCPUs (AMD EPYC).", "PBEsol permittivity and Born charges by perturbation theory in VASP, 2 runs (32 atoms): 293 to 353 s each on 32 vCPUs (AMD EPYC).", "r²SCAN+rVV10 forces on displaced atoms in VASP, 3 runs (32 atoms): 284 to 425 s each on 32 vCPUs (AMD EPYC).", "LDA relaxation in VASP, 3 runs (32 atoms): 42 to 184 s each on 32 vCPUs (AMD EPYC).", "LDA forces on displaced atoms in VASP, 5 runs (32 atoms): 53 to 248 s each on 32 vCPUs (AMD EPYC, Intel Xeon).", "r²SCAN+rVV10 relaxation under constant forces in VASP, 2 runs (32 atoms): 382 to 460 s each on 32 vCPUs (AMD EPYC).", "PBEsol relaxation under constant forces in VASP, 2 runs (32 atoms): 95 to 110 s each on 32 vCPUs (AMD EPYC, Intel Xeon).", "LDA permittivity and Born charges by perturbation theory in VASP (32 atoms): 261 s on 32 vCPUs (AMD EPYC).", "LDA relaxation under constant forces in VASP, 2 runs (32 atoms): 105 to 106 s each on 32 vCPUs (AMD EPYC).", "r²SCAN+rVV10 levels on a fine mesh in VASP (32 atoms): 109 s on 32 vCPUs (AMD EPYC).", "PBEsol levels on a fine mesh in VASP, 3 runs (32 atoms): 67 to 129 s each on 32 vCPUs (AMD EPYC, Intel Xeon).", "LDA levels on a fine mesh in VASP (32 atoms): 110 s on 32 vCPUs (AMD EPYC).", "HSE06 single point in VASP, 4 runs (8 to 32 atoms): 30 to 399 s each on 32 vCPUs (AMD EPYC, Intel Xeon).", "dielectric-dependent hybrid single point in VASP (32 atoms): 410 s on 32 vCPUs (AMD EPYC).", "PBEsol relaxation in VASP, 4 runs (8 to 16 atoms): 9 to 29 s each on 16 vCPUs (AMD EPYC, Intel Xeon).", "PBEsol forces on displaced atoms in VASP (16 atoms): 86 s on 16 vCPUs (AMD EPYC).", "r²SCAN+rVV10 relaxation in VASP, 2 runs (8 to 16 atoms): 57 to 439 s each on 16 vCPUs (AMD EPYC, Intel Xeon).", "PBEsol permittivity and Born charges by perturbation theory in VASP (16 atoms): 111 s on 16 vCPUs (Intel Xeon).", "r²SCAN+rVV10 forces on displaced atoms in VASP (16 atoms): 383 s on 16 vCPUs (AMD EPYC).", "LDA relaxation in VASP, 2 runs (8 to 16 atoms): 5 to 36 s each on 16 vCPUs (Intel Xeon).", "LDA forces on displaced atoms in VASP (16 atoms): 42 s on 16 vCPUs (AMD EPYC).", "PBEsol levels on a fine mesh in VASP, 2 runs (8 to 16 atoms): 25 to 38 s each on 16 vCPUs (AMD EPYC, Intel Xeon)."]}